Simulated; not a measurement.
{"formula": "Ni3O2(BO3)", "space_group": "P2/m", "property": "band gap", "method": {"name": "HSE06, without phonons or spin–orbit coupling", "program": "dft", "known_error": "In our tests HSE06 and r²SCAN disagreed on which magnets are half-metals, as on Co₂MnSi and Co₂FeSi, and we have no test of one spin's gap against measurement."}, "notes": ["HSE06 exaggerates a metal's splitting of the spins, and can make a half-metal of one that really has no such gap, or no moments.", "The calculation keeps the crystal's symmetry, so it could miss a gap that needs orbitals or charges to order, or atoms to pair.", "The remaining notes are on the crystal's structure and ground state.", "r²SCAN+U can choose the wrong magnetic order, or give one to a crystal that really has none."], "caution": "The crystal's structure or ground state is in some doubt; see the notes after the results.", "structure": {"cell": {"a": 5.309, "b": 2.953, "c": 10.512, "beta": 95.16}, "sites": [["Ni", "1a", 0, 0, 0], ["Ni", "1c", 0, 0, 0.5], ["Ni", "1d", 0.5, 0, 0], ["Ni", "1h", 0.5, 0.5, 0.5], ["Ni", "2n", 0.2099, 0.5, 0.7766], ["B", "2m", 0.2962, 0, 0.2623], ["O", "2m", 0.0596, 0, 0.1973], ["O", "2m", 0.3154, 0, 0.3936], ["O", "2m", 0.4881, 0, 0.801], ["O", "2n", 0.1766, 0.5, 0.5881], ["O", "2n", 0.2448, 0.5, 0.97]], "relaxed_in": "r²SCAN+U (U = 2.4 eV on Ni)", "starting_structure": "a guess, made by putting other elements into another crystal's structure, and relaxing or resizing it with learned potentials"}, "values": {"band_gap_eV": 0.0, "gap_of_one_spin_eV": 3.77, "sizes_of_the_largest_moments_within_atomic_spheres_μB": {"Ni": 1.67}}, "ground_state": {"method": "r²SCAN+U", "program": "dft", "energy_above_hull_meV_per_atom": 0, "band_gap_eV": 0.0, "magnetic_order": "ferromagnetic", "kind_of_order_is_decided_in_this_method": false}, "notes_on_the_results": {"notes": ["The valence and conduction bands overlap, by at least 0.49 eV.", "It is a half-metal in HSE06: the minority spin has a gap of 3.77 eV, with the Fermi level about 0.9 eV above the gap's lower edge.", "In r²SCAN+U it is a half-metal too.", "The remaining notes are on the crystal's structure and ground state.", "The magnetic order is undecided, since the lowest states are too close to rank with confidence.", "The crystal comes out as a metal with its U, which suits insulators: a U favours moments, and an order of charges or orbitals that would open a gap can be missed."]}, "run_times": {"this_property": ["HSE06 single point with band energies, 2 runs (18 atoms, 135 k-points, bands at 18 k-points, spin-polarised): 2.1 to 2.8 min each on 16 vCPUs (AMD EPYC).", "PBEsol+U single point, 2 runs (18 atoms, 18 k-points, spin-polarised): 8 to 9 s each on 4 vCPUs (AMD EPYC).", "PBEsol+U search for the lowest filling of the orbitals (18 atoms, 18 k-points, spin-polarised, light settings): 17 s on 4 vCPUs (AMD EPYC).", "Together these used 82 vCPU-minutes."]}}